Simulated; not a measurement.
{"formula": "MgNi3(P2O7)2", "space_group": "P2_1/c", "property": "effective masses", "method": {"name": "r²SCAN+U without spin–orbit coupling or phonons, as the bare bands' conductivity masses, averaged over each edge's carriers at 300 K", "program": "The DFT code and BoltzTraP2 26.3.1"}, "notes": ["A carrier's mass is the harmonic mean over directions.", "The distance to the next band is the least at one k-point, among the states within 0.1 eV of the edge.", "The moments are held in their order, which a real crystal may have lost at 300 K. Another order, even of nearly the same energy, can halve or double a heavy mass.", "Values are capped at 50 mₑ. A heavier mass is only rough, and the interpolation's noise can make it far too light.", "These masses can depend strongly on the U, and with the same U two codes differed by a quarter in one of our tests. Real carriers in such a crystal may hop as small polarons, which are left out.", "Coordinates of k are in the reciprocal axes of the conventional cell.", "The remaining notes are on the crystal's structure and ground state.", "In our tests on oxides of divalent Mn or Ni, the gap in r²SCAN with a U was mostly too narrow, by up to 1.8 eV.", "r²SCAN+U can choose the wrong magnetic order, or give one to a crystal that really has none."], "caution": "Some of these results are doubtful; see the notes after them.", "values": {"electron_mass_mₑ": "over 50", "electron_masses_by_direction_mₑ": {"along [101]": "over 50", "at 18° from [10−1]": "over 50", "along b": "over 50"}, "electron_density_of_states_mass_mₑ": 25, "effective_density_of_conduction_states_at_300_K_per_cm3": 3.2e+21, "conduction_bottom_at": "zone-boundary point k = (0.5, 0, −0.5)", "distance_to_the_next_conduction_band_of_its_spin_eV": 0.22, "hole_mass_mₑ": 15, "hole_masses_by_direction_mₑ": {"at 4° from c": 9.4, "at 4° from the normal to the bc plane": 20, "along b": 21}, "hole_density_of_states_mass_mₑ": 13, "effective_density_of_valence_states_at_300_K_per_cm3": 1.2e+21, "valence_top_at": "near k = (0.36, 0.23, 0.03)", "distance_to_the_next_valence_band_of_its_spin_eV": 0.0}, "structure": {"cell": {"a": 7.181, "b": 7.33, "c": 9.533, "beta": 113.33}, "sites": [["Mg", "2a", 0, 0, 0], ["Ni", "2b", 0.5, 0, 0], ["Ni", "4e", 0.3191, 0.1295, 0.4798], ["P", "4e", 0.086, 0.0914, 0.6981], ["P", "4e", 0.3655, 0.7029, 0.1855], ["O", "4e", 0.1213, 0.2366, 0.5979], ["O", "4e", 0.1281, 0.5489, 0.8238], ["O", "4e", 0.1597, 0.5989, 0.1565], ["O", "4e", 0.218, 0.1235, 0.8698], ["O", "4e", 0.3026, 0.618, 0.5992], ["O", "4e", 0.4767, 0.5815, 0.1148], ["O", "4e", 0.4717, 0.7123, 0.3587]], "relaxed_in": "r²SCAN+U (U = 2.4 eV on Ni)", "starting_structure": "a calculated one from the Materials Project"}, "ground_state": {"method": "r²SCAN+U", "program": "dft", "energy_above_hull_meV_per_atom": 40, "magnetic_order": "antiferromagnetic"}, "notes_on_the_results": {"notes": ["Electrons, whose edge lies at the zone-boundary point k = (0.5, 0, −0.5): 170 mₑ along [101], 710 at 18° from [10−1] and 2300 along b, with a harmonic mean of 390. Their density-of-states mass, with all bands and valleys, is 25.4 mₑ. At the edge's own wavevector, the next band of its spin lies 0.24 eV higher. Among the states within 0.1 eV of the edge, that vertical distance falls to about 0.22 eV.", "The valence band comes within 0.02 eV of its top at a point near k = (0.36, 0.22, 0.02) too."], "on_the_method": {"known_error": "We have no test on magnets or on bands as narrow as its electrons' and holes', whose masses depend strongly on the functional and the U, and whose real carriers often hop as small polarons."}}, "run_times": {"this_property": ["r²SCAN+U single point with band energies, 9 runs (44 atoms, 90 k-points, spin-polarised): from 35 s (bands at 2 k-points) to 2.8 min (bands at 160 k-points) on 16 vCPUs (AMD EPYC), summing to 18 min.", "BoltzTraP2, band interpolation and Boltzmann transport (44 atoms, 24 bands, 413 irreducible k-points): 14 s on 4 vCPUs (AMD EPYC).", "Together these used 4.9 vCPU-hours."]}}